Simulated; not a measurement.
{"formula": "MgSbF5", "space_group": "P2_1/c", "property": "lattice thermal conductivity", "of": {"temperature_K": 300}, "method": {"name": "the phonons' Boltzmann equation with three-phonon, four-phonon and isotope scattering, and wave-like tunnelling between branches, on forces from r²SCAN", "program": "The DFT code, phono3py 4.13 and FourPhonon 1.3, with our own scripts for the force constants", "known_error": "In our test of r²SCAN near 300 K on 7 crystals with such strongly damped phonons, it was typically a factor of 1.4 from the measured value, and mostly too low."}, "notes": ["The crystal is taken as perfectly ordered, and any mixing of its elements on one kind of site, as in a solid solution, would usually lower the conductivity, and greatly if their masses differ widely.", "The conductivity is a mean over directions, for the perfect lattice as it is at 0 K, whether or not that survives to this temperature.", "The force constants were fitted to the forces in 70 randomly displaced supercells, with Born charges found by perturbation theory with r²SCAN.", "The strongest bonds set the cubic forces' share, which says little of a loosely held atom.", "The carriers' medians are weighted by the heat that each mode carries, and that of the free path needn't be the product of the other two. These medians follow whichever modes still carry the heat, so more scattering can raise them.", "Branches are counted from the lowest at each wavevector.", "The phonons' mesh has 225 wavevectors, and a listed mode's share of the heat is that of all its equivalent wavevectors together. The modes nearest Γ also stand for the longer waves that the mesh misses, so their shares, and those of the lowest frequencies, depend on the mesh.", "Tunnelling between branches is in the conductivity, and is left out of the shares of the heat and of the medians.", "An element's sites are numbered in the order in which the structure lists them.", "Wavevectors q are in the reciprocal axes of the conventional cell.", "The values leave out spin–orbit coupling.", "The remaining notes are on the crystal's structure and ground state.", "The gap of a halide in r²SCAN is typically 25 to 35% too narrow, by our tests."], "caution": "Some of these results are doubtful; see the notes after them.", "structure": {"cell": {"a": 5.575, "b": 9.967, "c": 8.055, "beta": 121}, "sites": [["Mg", "4e", 0.0299, 0.0255, 0.3115], ["Sb", "4e", 0.4465, 0.723, 0.6707], ["F", "4e", 0.1354, 0.6031, 0.0347], ["F", "4e", 0.1929, 0.6748, 0.391], ["F", "4e", 0.2099, 0.5657, 0.6888], ["F", "4e", 0.3116, 0.0803, 0.8456], ["F", "4e", 0.3418, 0.1532, 0.4399]], "relaxed_in": "r²SCAN", "starting_structure": "a calculated one from the Materials Project"}, "values": {"conductivity_W_per_m_K": 1.9, "conductivity_by_axis_W_per_m_K": {"a": 2.2, "b": 1.8, "c": 1.8}, "principal_conductivities_W_per_m_K": [1.5, 1.8, 2.2], "isotopically_pure_conductivity_W_per_m_K": 1.9, "conductivity_in_100_nm_grains_W_per_m_K": 1.7, "conductivity_by_axis_within_one_100_nm_grain_W_per_m_K": {"a": 2.0, "b": 1.6, "c": 1.6}, "frequency_below_which_heat_is_carried_in_100_nm_grains_cm-1": {"50%": 55, "90%": 239}, "percent_of_heat_by_the_lowest_three_branches_in_100_nm_grains": 55, "lattice_thermal_diffusivity_mm2_per_s": 0.72, "isochoric_heat_capacity_MJ_per_m3_K": 2.58, "heat_carriers": {"median_free_path_nm": 9.5, "median_speed_km_per_s": 2.2, "median_lifetime_ps": 3.9, "percent_of_heat_capacity_that_carries_half_the_heat": 0.84}, "frequency_below_which_heat_is_carried_cm-1": {"50%": 48, "90%": 216}, "percent_of_heat_by_frequency_cm-1": {"0 to 50": 53, "50 to 100": 23, "100 to 150": 8, "150 to 200": 5, "200 to 250": 4, "250 to 300": 3, "300 to 350": 2, "over 350": 4}, "percent_of_heat_by_branch": {"1": 22, "2": 24, "3": 15, "4": 3, "5": 2, "6": 1, "7 to 84": 33}, "modes_that_carry_the_most_heat": [{"branch": 3, "at": "q = (0, 1/5, 0)", "equivalent_wavevectors": 2, "frequency_cm-1": 31, "speed_km_per_s": 4.5, "lifetime_ps": 13, "percent_of_heat": 3.2}, {"branch": 2, "at": "q = (1/9, 0, −1/5)", "equivalent_wavevectors": 2, "frequency_cm-1": 30, "speed_km_per_s": 3.3, "lifetime_ps": 14, "percent_of_heat": 2.6}, {"branch": 3, "at": "q = (1/9, 0, 0)", "equivalent_wavevectors": 2, "frequency_cm-1": 33, "speed_km_per_s": 4.1, "lifetime_ps": 10, "percent_of_heat": 2.5}, {"branch": 2, "at": "q = (1/9, 1/5, −1/5)", "equivalent_wavevectors": 4, "frequency_cm-1": 31, "speed_km_per_s": 2.6, "lifetime_ps": 13, "percent_of_heat": 2.3}, {"branch": 2, "at": "q = (0, 1/5, 0)", "equivalent_wavevectors": 2, "frequency_cm-1": 24, "speed_km_per_s": 3.4, "lifetime_ps": 15, "percent_of_heat": 2.3}, {"branch": 2, "at": "q = (0, 1/5, 1/5)", "equivalent_wavevectors": 4, "frequency_cm-1": 32, "speed_km_per_s": 2.5, "lifetime_ps": 14, "percent_of_heat": 2.2}, {"branch": 2, "at": "q = (1/9, 0, 0)", "equivalent_wavevectors": 2, "frequency_cm-1": 25, "speed_km_per_s": 3.2, "lifetime_ps": 14, "percent_of_heat": 2.2}, {"branch": 1, "at": "q = (0, 1/5, 0)", "equivalent_wavevectors": 2, "frequency_cm-1": 18, "speed_km_per_s": 2.7, "lifetime_ps": 24, "percent_of_heat": 2.1}], "heat_capacity_weighted_anharmonic_linewidth_percent_of_frequency": 4.7, "cubic_forces_at_classical_thermal_displacements_percent_of_harmonic": 19, "four_phonon_percent_of_heat_carrying_phonons_scattering": 15, "tunnelling_percent_of_conductivity": 36}, "ground_state": {"method": "r²SCAN", "program": "dft", "energy_above_hull_meV_per_atom": 39, "magnetic_order": "none"}, "notes_on_the_results": {"notes": ["The direction of the lowest principal value lies 9° from the normal to a and b.", "The conductivity would be 13% higher without four-phonon scattering, and 1% lower in the relaxation-time approximation.", "Our own correction for the longest sound waves, which phono3py's mesh samples poorly, gives 10% of the conductivity.", "The grains' walls are taken to scatter every phonon. The conductivity in grains includes 0.67 W/(m K) of tunnelling, which was calculated again with the walls' scattering added to the modes' widths. The values by axis within one grain include tunnelling.", "Tunnelling isn't calculated again for the mean values without four-phonon scattering and with one isotope of each element, but is held at 0.67 W/(m K).", "By the fitted force constants, the lowest optical mode at Γ is 46 cm⁻¹, with 98% of its kinetic energy on F (33% on F3 and 32% on F4); and the lowest mode of the waves that double the cell, at q = (0, 1/2, 0), is 44 cm⁻¹, with 46% of its kinetic energy on F (15% on F4) and 45% on Sb. A mode can be low because its atoms are heavy, so these shares needn't show which atom is held most loosely.", "At 300 K its phonons are strongly damped. Heat then also shifts their frequencies, which is left out, and can change the value by a third or more.", "A separate calculation of its harmonic spectrum, by frozen waves, found no imaginary mode at its own wavevectors.", "The remaining notes are on the crystal's structure and ground state.", "Learned potentials relaxed some other structures of this formula and put them higher, and DFT didn't calculate them, so one may still be lower."]}, "run_times": {"this_property": ["Drawing of randomly displaced supercells: 7 s on 4 vCPUs (Intel Xeon).", "r²SCAN single point, 51 runs: from 12 s (84 atoms, 3 k-points) to 2.5 min (140 atoms, 6 k-points) on 4 vCPUs, summing to 42 min.", "r²SCAN single point, 20 runs: from 6 s (84 atoms, 3 k-points) to 38 s (140 atoms, 4 k-points) on 16 vCPUs, summing to 6.4 min.", "r²SCAN single point, 3 runs (140 atoms, 4 k-points): 3 s each on one H100 GPU, summing to 10 s.", "r²SCAN DFPT permittivity and Born charges with their ground state (28 atoms, 24 k-points, further k-points of its own for the field's response): 4 s on one H100 GPU.", "phono3py and FourPhonon, phonon Boltzmann transport with three-phonon scattering and randomly sampled four-phonon processes, after a fit of force constants to given forces (28 atoms, 225 three-phonon q-points): 8.9 min on 16 vCPUs (AMD EPYC).", "Together these used 6.9 vCPU-hours and 14 s of an H100."]}}